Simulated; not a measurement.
{"formula": "Y5BiTe4", "space_group": "Immm", "property": "orbital make-up of the electronic states", "method": {"name": "r²SCAN+rVV10, with Löwdin's projections of the states", "program": "our DFT code", "known_error": "In our tests on 61 crystals, our DFT code and VASP agreed within 0.05 eV on a centre and 1 point on a share nine times in ten, but another choice of orbitals often changes a share by 10 to 60% of itself, and typically moves a centre by 0.1 eV, or by 0.3 for an early metal's d and 0.7 for a metal's p."}, "notes": ["Our DFT code projects the states on free atoms' orbitals, made orthogonal by Löwdin's method, and our own script averages over energy, so counts and shares are approximate.", "A shell's centre is the mean energy of the middle 80% of its filled states, over all its element's atoms, and its marks are the means around their 10% and 90% points. Its count includes its share of the bonds, so a formally empty shell has one too.", "Energies are from the Fermi level, and states are counted down to −17 eV. A shell may have gaps between its marks, so its centre is a mean and needn't be a level. Weight in a distant band can pull a mark far out, and the centre too.", "Densities of states are of both spins, and are converged to about 5%, except beside narrow peaks and in dips. Those at the Fermi level are averaged over about 0.1 eV, so beside a steep edge they take in its tail.", "The rest of the states lies in shells that aren't named, such as most elements' outer s, or in no orbital, as between the atoms. Most metals' empty p shells aren't projected on, so their neighbours' counts and shares take in part of that weight.", "The d shell of Y is wide enough to take in part of the neighbours' states, so its weight in the filled states and at the Fermi level can be too high.", "These states are calculated without spin–orbit coupling, which would split Bi 6p and Te 5p."], "structure": {"cell": {"a": 4.363, "b": 6.168, "c": 21.82}, "sites": [["Y", "2a", 0, 0, 0], ["Y", "4i", 0, 0, 0.2002], ["Y", "4i", 0, 0, 0.3993], ["Bi", "2d", 0.5, 0, 0.5], ["Te", "4j", 0.5, 0, 0.1004], ["Te", "4j", 0.5, 0, 0.2995]], "relaxed_in": "r²SCAN+rVV10", "starting_structure": "a calculated one from the Alexandria database"}, "values": {"filled_shells": {"Y 4d": {"electrons_per_atom": 2.2, "centre_eV": null, "lower_mark_eV": null, "upper_mark_eV": -0.3}, "Bi 6s": {"electrons_per_atom": 1.6, "centre_eV": -11.67, "lower_mark_eV": -11.8, "upper_mark_eV": -11.2}, "Bi 6p": {"electrons_per_atom": 3.9, "centre_eV": -3.05, "lower_mark_eV": -4.8, "upper_mark_eV": -2.2}, "Te 5s": {"electrons_per_atom": 1.6, "centre_eV": -12.99, "lower_mark_eV": -13.3, "upper_mark_eV": -12.7}, "Te 5p": {"electrons_per_atom": 4.5, "centre_eV": -4.69, "lower_mark_eV": -5.8, "upper_mark_eV": -3.6}}, "states_at_the_fermi_level_per_eV_per_atom": 0.52, "mean_states_per_eV_per_atom_in_ranges_from_the_fermi_level": {"−1.5 to 0 eV": 0.26, "−0.3 to 0 eV": 0.45, "0 to 0.3 eV": 0.55, "0 to 1.5 eV": 0.9}, "shares_at_the_fermi_level_percent": {"Y 4d": 84, "Te 5p": 6, "Bi 6p": 2, "Te 5s": 1, "the rest": 8}, "states_at_the_fermi_level_per_eV_per_atom_of_its_element": {"Y 4d": 0.86, "Bi 6s": 0.008, "Bi 6p": 0.11, "Te 5s": 0.008, "Te 5p": 0.078}}, "ground_state": {"method": "r²SCAN+rVV10", "program": "our DFT code", "energy_above_hull_meV_per_atom": 23, "magnetic_order": "none"}, "notes_on_the_results": {"notes": ["Part of Y 4d lies far down, among the s bands, which pull its lower mark down to −9.2 eV, and can pull its centre too, which comes out at −3.32 eV, so neither is given as a value.", "Within 1.5 eV of the Fermi level the density of states, per eV and atom and averaged over about 0.1 eV, is highest (1.51) at the upper end of that range. Within 1.5 eV of the Fermi level it is lowest (0.069) at the lower end of that range."]}, "run_times": {"this_property": ["Our DFT code, r²SCAN+rVV10 single point with density of states (10 atoms, 8×8×8 k-mesh, 15×15×15 k-mesh for the density of states): 68 s on 16 vCPUs (AMD EPYC)."]}}